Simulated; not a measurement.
{"formula": "NaLiPb2Br6", "space_group": "R3", "property": "lattice thermal conductivity", "of": {"temperature_K": 600}, "method": {"name": "the phonons' Boltzmann equation with three-phonon, four-phonon and isotope scattering, and wave-like tunnelling between branches, on forces from r²SCAN+rVV10", "program": "The DFT code, phono3py 4.13 and FourPhonon 1.3, with our own scripts for the force constants", "known_error": "In our tests near 300 K, some in PBEsol, crystals that were too anharmonic for this method or had imaginary modes came out at 0.3 to 4 times the measured value."}, "notes": ["Na and Li are ordered here on sites with like surroundings, over which a real sample may mix them at random. The conductivity is the ordered model's. Scattering by disorder is left out, so the disordered alloy's may be several times lower, above all where it mixes unlike masses.", "An element's sites are numbered in the order in which the structure lists them.", "Wavevectors q are in the reciprocal axes of the conventional cell.", "The vibrations are calculated without spin–orbit coupling, which can shift them with such heavy atoms.", "The remaining notes are on the crystal's structure and ground state.", "Without spin–orbit coupling, the gap in r²SCAN+rVV10 of a halide of Tl or Pb is typically about 10% too narrow.", "With spin–orbit coupling a gap in r²SCAN+rVV10 is usually too narrow, so it needn't be nearer the real one than the gap without."], "caution": "Some of these results are doubtful; see the notes after them.", "structure": {"cell": {"a": 7.374, "c": 19.492}, "sites": [["Na", "3a", 0, 0, 0], ["Li", "3a", 0, 0, 0.4992], ["Pb", "3a", 0, 0, 0.3018], ["Pb", "3a", 0, 0, 0.8038], ["Br", "9b", 0.0465, 0.3336, 0.5712], ["Br", "9b", 0.0549, 0.6986, 0.0748]], "relaxed_in": "r²SCAN+rVV10", "starting_structure": "a calculated one from the Alexandria database"}, "values": {"conductivity_W_per_m_K": null}, "ground_state": {"method": "r²SCAN+rVV10", "program": "dft", "energy_above_hull_meV_per_atom": 31, "magnetic_order": "none"}, "notes_on_the_results": {"notes": ["The conductivity isn't settled, since in displacements as large as thermal motion's at 600 K the cubic forces are 45.9% of the harmonic ones, and we trust force constants of the lattice at rest only up to 30%. The fitted force constants give no imaginary phonon.", "Its phonons' widths are on average 28.1% of their frequencies, counting none as over 100%, where we trust this perturbation theory only up to 8%. Without four-phonon scattering, whose calculated rates are unsure once they are so high, the mean width would be 13.3%. The solution itself came to 0.33 W/(m K), as a mean over directions. That and the figures below may be far off, and count as no values. In our tests, crystals that were too anharmonic mostly came out at 0.4 to 0.9 times their measured conductivities, but CuI at 4 times. The force constants were fitted to the forces in 142 randomly displaced supercells, with Born charges found by perturbation theory with r²SCAN.", "By direction, the solution came to 0.32 W/(m K) in the plane of a and b, and 0.36 along c.", "The heat capacity is 1.35 MJ/(m³ K). In displacements as large as classical thermal motion's, the cubic forces are 46% of the harmonic ones. The strongest bonds set that figure, which says little of a loosely held atom. Over all the modes, most of which carry little heat, the phonons' widths are on average 28.1% of their frequencies, and would be 13.3% without four-phonon scattering. Four-phonon collisions make 26% of the scattering of those that carry the heat.", "Half of the heat is carried by phonons below 18 cm⁻¹, and nine tenths below 75, in a spectrum that reaches 237 and whose widest gap runs from 142 to 170. Half is carried by free paths of over 5.6 nm, in modes that hold 0.62% of the heat capacity. Half is carried by phonons that are faster than 1.1 km/s, and half by those that live longer than 4.3 ps. These medians follow whichever modes still carry the heat, so more scattering can raise them.", "By frequency, in steps of 10 cm⁻¹ from zero, the shares of the heat are 16, 41, 20, 6, 3, 1, 1, 2, 2 and 2%, with 4% above 100. By branch, counted from the lowest at each wavevector, the first 6 carry 26, 25, 27, 3, 3 and 2%, and the other 24 together 13%.", "These are the 8 modes with the largest shares of the heat on this mesh of 1,089 wavevectors, each with its number of equivalent wavevectors, its frequency, speed and lifetime, and their joint share: branch 3 at q = (1/11, 0, 0), ×6, 12 cm⁻¹, 2.4 km/s, 13 ps, 7.3%; branch 1 at q = (1/11, 0, 0), ×6, 5 cm⁻¹, 1.2 km/s, 26 ps, 3.5%; branch 2 at q = (1/11, 0, 0), ×6, 7 cm⁻¹, 1.4 km/s, 19 ps, 3.2%; branch 3 at q = (0, 0, 1/3), ×2, 13 cm⁻¹, 2.1 km/s, 16 ps, 3.2%; branch 3 at q = (1/11, 0, 1/3), ×6, 18 cm⁻¹, 2.2 km/s, 6.3 ps, 2.9%; branch 3 at q = (0, 1/11, 1/3), ×6, 19 cm⁻¹, 2.3 km/s, 4.9 ps, 2.4%; branch 1 at q = (1/11, 0, 1/3), ×6, 8 cm⁻¹, 1.1 km/s, 21 ps, 2.3%; branch 1 at q = (0, 1/11, 1/3), ×6, 8 cm⁻¹, 1.1 km/s, 18 ps, 2.1%. The modes nearest Γ also stand for the longer waves that the mesh misses, so their shares, and those of the lowest frequencies, depend on the mesh. The four-phonon rates are sampled at random, so the lifetime and share of a mode that is scattered mostly that way can be far off.", "It would be 15% higher without four-phonon scattering, the same with one isotope of each element, and the same by relaxation times, which treat every collision as resisting the flow. Tunnelling between modes gives 62% of it, or 0.21 W/(m K), which is left out of the shares of the heat above. Our own correction for the longest sound waves, which phono3py's mesh samples poorly, gives 5% of the conductivity. In grains of 100 nm, whose walls scatter every phonon, it is 0.32 W/(m K), or 97% as much. That includes 0.21 W/(m K) of tunnelling, which was calculated again with the walls' scattering added to the modes' widths. Of the heat in those grains, tunnelling aside, half is carried below 19 cm⁻¹ and nine tenths below 79, and the lowest three branches carry 76%. With tunnelling, the conductivity within such a grain is 0.31 W/(m K) along a, 0.31 along b and 0.34 along c. Tunnelling isn't calculated again for the mean values without four-phonon scattering and with one isotope of each element, but is held at 0.21 W/(m K).", "By the fitted force constants, the lowest optical mode at Γ is 42 cm⁻¹, with 52% of its kinetic energy on Pb (28% on Pb1 and 24% on Pb2) and 45% on Br (28% on Br2 and 17% on Br1); and the lowest mode of the waves that double the cell, at q = (1/2, 0, 1/2), is 19 cm⁻¹, with 64% of its kinetic energy on Br (42% on Br2 and 22% on Br1) and 34% on Pb (18% on Pb2 and 17% on Pb1). Under 40 cm⁻¹ the fit can be off by tens of cm⁻¹, and can hide a weak instability. A mode can be low because its atoms are heavy, so these shares needn't show which atom is held most loosely.", "At 600 K its phonons are strongly damped. Heat then also shifts their frequencies, which is left out, and can change the value by a third or more.", "A separate calculation of its harmonic spectrum, by frozen waves, found no imaginary mode at its own wavevectors."]}, "run_times": {"this_property": ["Drawing of randomly displaced supercells: 2 s on 4 vCPUs (Intel Xeon).", "r²SCAN+rVV10 single point, 98 runs: from 13 s (30 atoms, 4 k-points) to 31 s (50 atoms, 2 k-points) on 4 vCPUs (Intel Xeon), summing to 33 min.", "r²SCAN+rVV10 single point, 48 runs: from 7 s (40 atoms, 4 k-points) to 47 s (50 atoms, 2×2×2 k-mesh) on 16 vCPUs (Intel Xeon), summing to 9.5 min.", "r²SCAN DFPT permittivity and Born charges with their ground state (10 atoms, 3×3×3 k-mesh, further k-points of its own for the field's response): 15 s on 16 vCPUs (Intel Xeon).", "phono3py and FourPhonon, phonon Boltzmann transport with three-phonon scattering and randomly sampled four-phonon processes, after a fit of force constants to given forces (10 atoms, 1,089 three-phonon q-points): 4.1 min on 16 vCPUs (AMD EPYC).", "Together these used 5.9 vCPU-hours."]}}